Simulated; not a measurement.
{"formula": "SrSe", "space_group": "Fm-3m", "property": "point defect", "of": {"defect": "Nd on Sr's site"}, "method": {"name": "HSE06 supercell at one k-point, with the atoms held where r²SCAN+rVV10 left them after a search in PBEsol, and corrected for its size, with the 4f electrons of Nd held in the core, as many as Nd³⁺ has", "program": "VASP 6.6.1, with our DFT code for the band gap and the permittivities, and pydefect 0.10.1 for the correction", "known_error": "This sort of defect wasn't checked systematically, but donors' levels deeper than 0.1 eV were 0.3 eV from measured ones on average, and anion vacancies' 0.5 eV; any level at which the 4f shell of Nd gains or loses an electron is missing, and so is any charge that needs one."}, "notes": ["Charges from +1 to −3 were calculated, in a supercell of 54 atoms whose images lie 13.2 Å apart. There, at one mean-value k-point, away from Γ, VASP relaxed 18 defect structures with PBEsol, and then, with r²SCAN+rVV10, the best at each charge that the defect held. A relaxation stops, often at its first step in the second functional, once it is predicted to gain under 4 meV more in the first or 8 meV in the second, and that gain is counted. One that runs out of steps may have up to 50 meV left. The size correction (after Kumagai and Oba) uses a static permittivity of 10.2.", "Only the nearest neighbours are listed, so longer bonds may be left out.", "The remaining notes are on the crystal's structure and ground state.", "The gap in r²SCAN+rVV10 is typically 20 to 30% too narrow, by our tests."], "caution": "Some of these results are doubtful; see the notes after them.", "structure": {"cell": {"a": 6.243}, "sites": [["Sr", "4a", 0, 0, 0], ["Se", "4b", 0.5, 0.5, 0.5]], "relaxed_in": "r²SCAN+rVV10", "starting_structure": "a measured one from the Crystallography Open Database"}, "values": {"host_band_gap_eV": 3.06, "stable_charges": [1, 0], "further_charges_may_be_stable": true, "transition_levels": [{"charges": "+1/0", "above_valence_band_eV": 3.0, "below_conduction_band_eV": 0.07}]}, "ground_state": {"method": "r²SCAN+rVV10", "program": "our DFT code", "energy_above_hull_meV_per_atom": 0, "magnetic_order": "none"}, "notes_on_the_results": {"notes": ["VASP then ran HSE06 on three of the defect's structures and on the perfect cell, with the atoms held. Those are the states that were stable in r²SCAN or might become so, and the hybrid hasn't tested any other charge. The valence-band top is the perfect cell's highest level, moved by r²SCAN's step from its k-point to the true top, and the gap of 3.1 eV is HSE06's by our DFT code.", "As the Fermi level rises through the gap, the defect's charge goes from +1 to 0. (+1/0) lies 3.00 eV above the valence-band top and 0.07 eV below the conduction-band bottom. No negative state was found to be stable in the gap (though the crossing (0/−1) lies only 0.29 eV inside the conduction band).", "Counting from the valence-band top, the study from r²SCAN+rVV10's energies, in the same gap, has (+1/0) shallow, about 0.05 eV from the conduction-band bottom by a hydrogen-like model.", "At a charge of +1, it has 6 Se at 3.00 Å, where Sr had 6 Se at 3.12 Å. At a charge of 0, with one unpaired electron and 55% of the atoms' spin on one Nd, it has 6 Se at 3.03 to 3.06 Å, where Sr had 6 Se at 3.12 Å.", "The 4f electrons of Nd are held in the core, so any band edge, level or trapping that they would bring is left out. At a charge of −1 the extra electrons spread widely from each of the search's usual starting structures that settled in PBEsol, whose conduction band lies too low. So three distorted starting structures were relaxed again at a k-point where that band lies 0.27 eV higher. None gave a settled structure with those electrons localised in the gap. A DX centre isn't ruled out.", "HSE06 often makes so wide a gap too narrow, by a few tenths of an eV or, in the widest, by over 2 eV, so levels may lie further from one edge or both than is given, and one just inside the true gap may be missed."]}, "run_times": {"this_property": ["Our DFT code, r²SCAN single point, 2 runs (2 atoms): 4 s (5×5×5 k-mesh) and 5 s (9×9×9 k-mesh) on 4 vCPUs (AMD EPYC).", "Our DFT code, r²SCAN single point with band energies, 2 runs (2 atoms, 5×5×5 k-mesh): 3 s (bands at 6 k-points) and 5 s (bands at 46 k-points) on 4 vCPUs (AMD EPYC).", "Our DFT code, HSE06 single point with band energies (2 atoms, 5×5×5 k-mesh, bands at 1 k-point): 9 s on 16 vCPUs (Intel Xeon).", "Our DFT code, r²SCAN single point with band energies (2 atoms, 7×7×7 k-mesh, bands at 4 k-points): 6 s on 4 vCPUs (Intel Xeon).", "Our DFT code, r²SCAN DFPT Γ-point phonons, permittivity and Born charges with their ground state (2 atoms, 5×5×5 k-mesh, further k-points of its own for the field's response): 25 s on 4 vCPUs (Intel Xeon).", "pydefect, finite-size charge corrections, 23 runs: 2 to 3 s each on 4 vCPUs (AMD EPYC), summing to 49 s.", "Its runs, timed or not, include those on the perfect crystal, and the semilocal search for the defect's structures."]}}